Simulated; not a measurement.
{"formula": "Ba2Ti6O11N2", "space_group": "C2/m", "property": "band gap", "method": {"name": "HSE06, without phonons or spin–orbit coupling, but for the values that name the coupling", "program": "dft", "known_error": "In our tests on 25 oxides of early transition metals to which it gave 2 to 4 eV, HSE06 missed the measured gap, mostly an edge of absorption, by 0.4 eV on average, and was usually too wide."}, "notes": ["Coordinates of k are in the reciprocal axes of the conventional cell."], "structure": {"cell": {"a": 15.149, "b": 3.915, "c": 9.172, "beta": 98.81}, "sites": [["Ba", "4i", 0.455, 0, 0.2355], ["Ti", "4i", 0.1216, 0, 0.0872], ["Ti", "4i", 0.1725, 0, 0.4417], ["Ti", "4i", 0.242, 0, 0.7582], ["O", "2a", 0, 0, 0], ["O", "4i", 0.0753, 0, 0.2876], ["O", "4i", 0.1271, 0, 0.6169], ["O", "4i", 0.1615, 0, 0.9085], ["O", "4i", 0.2428, 0, 0.2291], ["O", "4i", 0.3616, 0, 0.8913], ["N", "4i", 0.2962, 0, 0.5799]], "relaxed_in": "r²SCAN", "starting_structure": "a calculated one from the Alexandria database"}, "values": {"band_gap_eV": 2.91, "gap_type": "indirect, but nearly direct", "valence_top_at": "Γ", "conduction_bottom_at": "zone-boundary point k = (1, 0, −0.5)", "least_direct_gap_eV": 2.92, "least_direct_gap_at": "Γ", "band_gap_with_spin_orbit_eV": 2.91}, "ground_state": {"method": "r²SCAN", "program": "dft", "energy_above_hull_meV_per_atom": 26, "band_gap_eV": 1.94, "magnetic_order": "none"}, "notes_on_the_results": {"notes": ["Spin–orbit coupling doesn't change the gap in r²SCAN on this structure, and so is taken not to change HSE06's.", "The remaining notes are on the crystal's structure and ground state.", "Another structure of this formula, one from the Materials Project in space group Cm, lies 10 meV per atom below the crystal."]}, "run_times": {"this_property": ["HSE06 single point with band energies (21 atoms, 36 k-points, bands at 4 k-points): 21 s on 16 vCPUs (AMD EPYC).", "r²SCAN+SOC single point with band energies (21 atoms, 36 k-points, with a search for the band edges over many further k-points): 21 s on 16 vCPUs (AMD EPYC).", "Together these used 11 vCPU-minutes.", "Of these, the runs added for a study of the band edges with spin–orbit coupling (methods run: r²SCAN+SOC) used 5.6 vCPU-minutes.", "A calculation may also rest on runs that weren't added for it."]}}